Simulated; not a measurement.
{"formula": "PbTe", "space_group": "Fm-3m", "property": "point defect", "of": {"defect": "F on Te's site"}, "method": {"name": "DD-RSH-CAM supercell at one k-point, with the atoms held where r²SCAN+rVV10 left them after a search in PBEsol, and corrected for its size", "program": "VASP 6.6.1, with our DFT code for the band gap and the permittivities, our DFT code for the step to the valence-band top, and pydefect 0.10.1 for the correction", "known_error": "Seventeen donors' levels were 0.19 eV from measured ones on average, but the six deeper than 0.1 eV were 0.4 off and the worst 1.7. Any check of this hybrid's levels against measurement, here or in the notes, used r²SCAN's step from the supercell's highest filled level to the valence-band top. None was repeated with the hybrid's own step, which is used here. That step is calculated in our DFT code, and is taken to be the same in VASP."}, "notes": ["Charges from +1 to −1 were calculated, in a supercell of 54 atoms whose images lie 13.8 Å apart. There, at one mean-value k-point, away from Γ, VASP relaxed eight defect structures with PBEsol, and then, with r²SCAN+rVV10, the best at each charge that the defect held. A relaxation stops, often at its first step in the second functional, once it is predicted to gain under 4 meV more in the first or 8 meV in the second, and that gain is counted. One that runs out of steps may have up to 50 meV left. The size correction (after Kumagai and Oba) uses a static permittivity of over 200.", "Only the nearest neighbours are listed, so longer bonds may be left out.", "The remaining notes are on the crystal's structure and ground state.", "The ground state's two gaps alone don't show whether spin–orbit coupling has inverted the bands.", "Without spin–orbit coupling, the gap in r²SCAN+rVV10 of a compound of Pb, Bi or Po can be far wider than the real one, as it is in PbTe and Bi₂Te₃.", "With spin–orbit coupling a gap in r²SCAN+rVV10 is usually too narrow, unless the bands are inverted, so it needn't be nearer the real one than the gap without."], "values": {"host_band_gap_eV": 0.93, "stable_charges": [1, -1], "transition_levels": [{"charges": "+1/-1", "above_valence_band_eV": 0.79, "below_conduction_band_eV": 0.14}]}, "structure": {"cell": {"a": 6.49}, "sites": [["Pb", "4a", 0, 0, 0], ["Te", "4b", 0.5, 0.5, 0.5]], "relaxed_in": "r²SCAN+rVV10", "starting_structure": "a calculated one from the Materials Project"}, "ground_state": {"method": "r²SCAN+rVV10", "program": "our DFT code", "energy_above_hull_meV_per_atom": 0, "magnetic_order": "none"}, "notes_on_the_results": {"notes": ["VASP then ran DD-RSH-CAM on two of the defect's structures and on the perfect cell, with the atoms held. Those are the states that were stable in r²SCAN or might become so, and the hybrid hasn't tested any other charge. The valence-band top is the perfect cell's highest level, moved by DD-RSH-CAM's own step from its k-point to the true top, and the gap of 0.9 eV is DD-RSH-CAM's by our DFT code. These values leave out spin–orbit coupling, which narrows the ground state's gap by 0.93 eV. The step from the perfect cell's highest filled level to the valence-band top is 0.34 eV, by two DD-RSH-CAM runs in our DFT code on r²SCAN+rVV10's structures: the perfect supercell at its one k-point, and the crystal's own cell on a k-mesh. Having only one k-point shifts that level, usually downwards through the exact exchange, and counting the step from it cancels that error. DD-RSH-CAM's share of exact exchange falls from 100% at short range to 4% at long range, which is the inverse of the crystal's electronic permittivity, and is half way between at 0.4 Å.", "As the Fermi level rises through the gap, the defect's charge goes from +1 to −1. (+1/−1) lies 0.79 eV above the valence-band top and 0.14 eV below the conduction-band bottom. It takes more than one electron at once (negative U), and there the charge 0 lies 0.14 eV higher by a hydrogen-like estimate.", "Counting from the valence-band top, the study from r²SCAN+rVV10's energies, in HSE06's gap of 1.1 eV, has (+1/−1) at 0.88 eV. That puts (+1/−1) 0.27 eV below HSE06's conduction-band bottom.", "At a charge of +1, it has 3 Pb at 2.36 to 3.33 Å, where Te had 6 Pb at 3.25 Å (of which 3 Pb are now 3.69 to 4.25 Å away), and lies 1.0 Å off the site. At a charge of −1, it has 3 Pb at 2.45 to 2.57 Å, where Te had 6 Pb at 3.25 Å (of which 3 Pb are now 3.81 to 4.04 Å away), and lies 1.3 Å off the site, and one Pb atom has moved 0.9 Å towards the defect's site.", "The remaining notes are on the crystal's structure and ground state.", "The crystal's relaxation began in space group Pnma with 8 atoms in the primitive cell, and ended within 0.03 Å of the higher symmetry of space group Fm-3m."]}, "run_times": {"this_property": ["Our DFT code, r²SCAN DFPT permittivity and Born charges with their ground state (2 atoms, 7×7×7 k-mesh, 11×11×11 k-mesh for the density and further k-points of its own for the field's response): 52 s on 4 vCPUs (AMD EPYC).", "Our DFT code, RPA@r²SCAN dielectric matrix at one q-point with its ground state (2 atoms, 2×2×2 k-mesh, 613 empty bands, 150 eV screening cutoff): 4 s on 4 vCPUs (AMD EPYC).", "Our DFT code, DD-RSH-CAM single point (2 atoms, 6×6×6 k-mesh): 11 s on 16 vCPUs (AMD EPYC).", "Our DFT code, DD-RSH-CAM's screened stand-in single point with band energies (2 atoms, 6×6×6 k-mesh, bands at 1 k-point): 17 s on 16 vCPUs (AMD EPYC).", "Our DFT code, r²SCAN single point, 2 runs (2 atoms): 5 s (5×5×5 k-mesh) and 5 s (8×8×8 k-mesh) on 4 vCPUs (AMD EPYC).", "Our DFT code, r²SCAN single point with band energies, 3 runs (2 atoms): from 5 s (7×7×7 k-mesh, bands at 4 k-points) to 6 s (5×5×5 k-mesh, bands at 13 k-points) on 4 vCPUs (AMD EPYC), summing to 17 s.", "Our DFT code, HSE06 single point with band energies (2 atoms, 6×6×6 k-mesh, bands at 1 k-point): 8 s on 16 vCPUs (AMD EPYC).", "Our DFT code, r²SCAN DFPT Γ-point phonons, permittivity and Born charges with their ground state (2 atoms, 7×7×7 k-mesh, 11×11×11 k-mesh for the density and further k-points of its own for the field's response): 56 s on 4 vCPUs (AMD EPYC).", "Our DFT code, r²SCAN DFPT Γ-point phonons with their ground state (2 atoms, 11×11×11 k-mesh): 16 s on 4 vCPUs (AMD EPYC).", "pydefect, finite-size charge corrections, 9 runs: 1 to 2 s each on 4 vCPUs (AMD EPYC), summing to 16 s.", "Our DFT code, DD-RSH-CAM single point of the perfect supercell for the step to the valence-band top (54 atoms, 1 k-point): 54 s on 16 vCPUs (Intel Xeon).", "Our DFT code, DD-RSH-CAM single point with band edges for the step to the valence-band top (2 atoms, 392 k-points): 16 s on 16 vCPUs (Intel Xeon).", "Its runs, timed or not, include those on the perfect crystal, and the semilocal search for the defect's structures."]}}